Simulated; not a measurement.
{"formula": "KPuI6", "space_group": "R-3", "property": "refractive index and optical absorption", "method": {"name": "r²SCAN+rVV10 by independent particles, moved to HSE06's gap, without excitons, local fields, phonons or spin–orbit coupling", "program": "dft", "known_error": "We have no test on magnets, and in our tests on 54 other crystals with direct gaps over 1.2 eV, it missed the refractive index measured below the gap by 3% on average."}, "notes": ["Spin–orbit coupling, which is left out, splits a partly filled f shell, and may change the gap and this spectrum markedly.", "The onsets share the error of HSE06's gap. We have no test on such magnets, and in our tests on four magnetic dioxides of actinides HSE06 missed the measured gap by 0.3 eV on average.", "The remaining notes are on the crystal's structure and ground state.", "A partly filled 5f shell has several states in r²SCAN, and a calculation can end in one that is up to 0.1 eV per atom above the lowest, with another gap and another ranking of the magnetic orders.", "r²SCAN puts the filled 5f levels of plutonium too high and the empty ones too low, so the real gap may be much wider than r²SCAN's, as it was by 1.5 to 2 eV in our tests of three dioxides.", "r²SCAN+rVV10 can choose the wrong magnetic order, or give one to a crystal that really has none."], "caution": "Some of these results are doubtful; see the notes after them.", "structure": {"cell": {"a": 7.657, "c": 21.152}, "sites": [["K", "3a", 0, 0, 0], ["Pu", "3b", 0, 0, 0.5], ["I", "18f", -0.0061, 0.3828, 0.0876]], "relaxed_in": "r²SCAN+rVV10", "starting_structure": "a calculated one from the Alexandria database"}, "values": {"refractive_index_at_long_wavelengths": 2.88, "electronic_permittivity": 8.28, "refractive_index_at_589_nm": 1.78, "refractive_index_at_589_nm_by_polarisation": {"across c": 1.7, "along c": 1.97}, "birefringence_at_long_wavelengths": 0.085, "birefringence_at_589_nm": 0.287, "abbe_number": null, "onset_of_direct_absorption_at_1_per_μm_eV": 0.62, "onset_above_band_gap_eV": 0.08, "onset_of_direct_absorption_at_10_per_μm_eV": 0.79, "direct_absorption_at_589_nm_per_μm": 12, "efficiency_of_an_ideal_solar_cell_0.5_μm_thick_by_direct_absorption_percent": 15.8}, "ground_state": {"method": "r²SCAN+rVV10", "program": "dft", "energy_above_hull_meV_per_atom": 140, "magnetic_order": "antiferromagnetic"}, "notes_on_the_results": {"notes": ["Every transition is moved up by 0.14 eV, which makes the least direct gap 0.54 eV, as in HSE06. That is also its band gap.", "The transition across r²SCAN+rVV10's least direct gap is weak: its Kane energy 2|p|²/m is 0.01 eV, as a mean over polarisations (0.02 across c and 0.00 along c). No transition at that point up to 3.0 eV higher has a mean Kane energy of 1 eV.", "The polarisations' onsets lie close together: their spread, from where one reaches 1 per μm to where all do, is 0.08 eV.", "Up to 8 eV, the mean ε₂, smoothed by 0.1 eV, has 6 peaks, of which the lowest in energy and the most prominent are 7.5 at 0.8 eV, 2.4 at 3.5 eV, 3.1 at 4.4 eV and 2.9 at 5.3 eV.", "Light of 589 nm lies above the direct gap, so the index there is the real part of a complex one, which we haven't tested and which can change fast with the wavelength. The mean index rises by 0.1989 from 656 to 486 nm, for an Abbe number of 3.9, which doesn't count, since the crystal absorbs at or near those wavelengths.", "Sunlight (AM1.5G) offers 65.5 mA/cm² above the band gap of 0.54 eV, of which a film 500 nm thick on a mirror, with no reflection at its front, absorbs 62.7. With only the radiative loss of a perfect absorber with that gap, a film's efficiency would be 15.8%.", "In a magnet one shift for all transitions is crude, and those within an ion's own shell, which colour many such crystals, are missing. Its magnetic order, with its orbitals, has less symmetry than the given structure, and so adds to any difference between polarisations. Domains, or warmth, would average that part out. With Pu, spin–orbit coupling could lower the edge by anything from almost nothing to about 1.2 eV, and no value from this spectrum is corrected for that. If p, d or f levels of Pu and I form a band edge, spin–orbit coupling mixes them, which can brighten a weak or forbidden transition, though not one that parity forbids. r²SCAN+rVV10 misplaces the f levels of Pu, so the transitions from or to them are unreliable.", "The order of its spins splits polarisations that the given structure makes alike, so the spread of the onsets is unsure, and the birefringence may owe something to that order.", "Where absorption is strong near so narrow a direct gap, a small error in that gap changes the index greatly, even at long wavelengths. So the index, the permittivity and any birefringence may be far off.", "The remaining notes are on the crystal's structure and ground state.", "The ground state's moments on plutonium are the spins alone, without the orbital moments that spin–orbit coupling brings. The real moments on plutonium, and their order, may be quite different, or they may vanish.", "In its magnetic order, a distortion strains the crystal by up to 0.4% and shifts atoms by up to 0.01 Å, which is averaged out in the structure that is given."]}, "run_times": {"this_property": ["HSE06 single point with band energies, 2 runs (16 atoms, 12 k-points, bands at 7 k-points, spin-polarised): 24 to 54 min each on 32 vCPUs (Intel Xeon).", "PBEsol+U single point, 2 runs (16 atoms, 6 k-points, spin-polarised): 21 s to 12 min each on 4 vCPUs (Intel Xeon).", "PBEsol+U search for the lowest filling of the orbitals (16 atoms, 6 k-points, spin-polarised, light settings): 13 min on 4 vCPUs (Intel Xeon).", "r²SCAN+rVV10 single point with independent-particle optics, with its SCF unconverged, 2 runs (16 atoms, 64 k-points, spin-polarised): 9.8 min (141 empty bands) and 13 min (1 k-point for the optics, 47 empty bands) on 16 vCPUs (Intel Xeon).", "r²SCAN+rVV10 single point with independent-particle optics, 2 runs (16 atoms, 64 k-points, spin-polarised): 22 min (1 k-point for the optics, 47 empty bands) and 34 min (141 empty bands, k·p interpolation between the k-points) on 32 vCPUs (Intel Xeon).", "Together these used 79 vCPU-hours."]}}